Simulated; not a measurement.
{"formula": "Ba4Zn3Bi8", "space_group": "P-4m2", "property": "orbital make-up of the electronic states", "method": {"name": "r²SCAN+rVV10, with Löwdin's projections of the states", "program": "our DFT code", "known_error": "In our tests on 61 crystals, our DFT code and VASP agreed within 0.05 eV on a centre and 1 point on a share nine times in ten, but another choice of orbitals often changes a share by 10 to 60% of itself, and typically moves a centre by 0.1 eV, or by 0.3 for an early metal's d and 0.7 for a metal's p."}, "notes": ["Our DFT code projects the states on free atoms' orbitals, made orthogonal by Löwdin's method, and our own script averages over energy, so counts and shares are approximate.", "A shell's centre is the mean energy of the middle 80% of its filled states, over all its element's atoms, and its marks are the means around their 10% and 90% points. Its count includes its share of the bonds, so a formally empty shell has one too.", "In our tests against measurement (in arXiv:1505.05245 and arXiv:2007.11150), r²SCAN put the d states of Zn and Cd 1.6 to 3.2 eV too high.", "Energies are from the Fermi level, and states are counted down to −17 eV. A shell may have gaps between its marks, so its centre is a mean and needn't be a level. Weight in a distant band can pull a mark far out, and the centre too.", "Densities of states are of both spins, and are converged to about 5%, except beside narrow peaks and in dips. Those at the Fermi level are averaged over about 0.1 eV, so beside a steep edge they take in its tail.", "The rest of the states lies in shells that aren't named, such as most elements' outer s, or in no orbital, as between the atoms. Most metals' empty p shells aren't projected on, so their neighbours' counts and shares take in part of that weight.", "The empty d shell of Ba is projected on for the shares, and not for the counts.", "The d shell of Ba is wide enough to take in part of the neighbours' states, so its weight at the Fermi level can be too high.", "These states are calculated without spin–orbit coupling, which would split Ba 5p and Bi 6p."], "values": {"filled_shells": {"Ba 5p": {"electrons_per_atom": 6.0, "centre_eV": -13.59, "lower_mark_eV": -14.0, "upper_mark_eV": -12.8}, "Zn 3d": {"electrons_per_atom": 10.0, "centre_eV": -7.55, "lower_mark_eV": -7.8, "upper_mark_eV": -7.2}, "Bi 6s": {"electrons_per_atom": 1.9, "centre_eV": -10.52, "lower_mark_eV": -11.8, "upper_mark_eV": -7.6}, "Bi 6p": {"electrons_per_atom": 4.0, "centre_eV": -1.9, "lower_mark_eV": -5.1, "upper_mark_eV": -0.4}}, "states_at_the_fermi_level_per_eV_per_atom": 0.45, "mean_states_per_eV_per_atom_in_ranges_from_the_fermi_level": {"−1.5 to 0 eV": 0.7, "−0.3 to 0 eV": 0.53, "0 to 0.3 eV": 0.33, "0 to 1.5 eV": 0.26}, "shares_at_the_fermi_level_percent": {"Bi 6p": 69, "Ba 5d": 24, "Bi 6s": 2, "the rest": 5}, "states_at_the_fermi_level_per_eV_per_atom_of_its_element": {"Ba 5d": 0.41, "Zn 3d": 0.009, "Bi 6s": 0.016, "Bi 6p": 0.58}}, "structure": {"cell": {"a": 4.636, "c": 23.23}, "sites": [["Ba", "2g", 0, 0.5, 0.1305], ["Ba", "2g", 0, 0.5, 0.6184], ["Zn", "1a", 0, 0, 0], ["Zn", "1b", 0.5, 0.5, 0], ["Zn", "1c", 0.5, 0.5, 0.5], ["Bi", "2e", 0, 0, 0.2546], ["Bi", "2f", 0.5, 0.5, 0.2548], ["Bi", "2g", 0, 0.5, 0.4387], ["Bi", "2g", 0, 0.5, 0.9293]], "relaxed_in": "r²SCAN+rVV10", "starting_structure": "a calculated one from the Alexandria database"}, "ground_state": {"method": "r²SCAN+rVV10", "program": "our DFT code", "energy_above_hull_meV_per_atom": 65, "magnetic_order": "none"}, "notes_on_the_results": {"notes": ["Within 1.5 eV of the Fermi level the density of states, per eV and atom and averaged over about 0.1 eV, is highest (0.90) at −0.80 eV. It stays above half of that from −2.73 to +0.03 eV, which reaches beyond those 1.5 eV. Within 1.5 eV of the Fermi level it is lowest (0.13) at +0.90 eV."]}, "run_times": {"this_property": ["Our DFT code, r²SCAN+rVV10 single point with density of states, 2 runs (15 atoms, 192 k-points, 588-point k-mesh for the density of states): 1.7 to 2.3 min each on 16 vCPUs (Intel Xeon).", "Of these, the runs added for the analysis of the shells (methods run: r²SCAN+rVV10) used 27 vCPU-minutes.", "Of these, the runs added for the analysis of the Fermi level (methods run: r²SCAN+rVV10) used 37 vCPU-minutes.", "A calculation may also rest on runs that weren't added for it."]}}